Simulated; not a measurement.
{"property": "XPS core-level shifts at a defect", "host": "zinc-blende ZnSe", "formula": "ZnSe", "space_group": "F-43m", "defect": "In on a site of Zn next to an interstitial H", "symbol": "In_Zn–H_i(0)", "charge": 0, "series": ["Core-level shifts of In in zinc-blende ZnSe", "Core-level shifts of the host's atoms around a guest on a site of Zn next to an interstitial H in zinc-blende ZnSe"], "method": "Every value is calculated by DFT, and not measured, in the plane-wave PAW program VASP 6.6.1. The cell has 216 sites, on a lattice from r²SCAN in our DFT code, with one mean-value k-point, a cutoff of 320 eV, a finer grid for the density than usual and the PAW files H, In_d, Se_GW and Zn. The start is the lowest state of this charge in an earlier search of many sites, shapes and spins, in r²SCAN and HSE06. Its relaxation is in the meta-GGA r²SCAN, as a closed shell. That state's bonds, charges and core levels are used to choose at most three atoms, within 5.5 Å of the defect. On that structure, r²SCAN, the screened hybrid HSE06 and the GGA PBEsol give each one's binding energy as the difference of two total energies (ΔSCF), without and with a whole core hole. Its electron leaves the cell, the valence electrons relax, and the atoms and the other core electrons are held. The hole has no spin, and there is no spin–orbit coupling. Such an energy holds a constant of the PAW file, so only its shift is given, from a reference in the same supercell. Our own code aligns each cell with the perfect one by its far atoms' core levels, and takes out the potential of a charged defect's images, as Kumagai and Oba's point charges (Phys. Rev. B 89, 195205) in the crystal's calculated static permittivity. Bader charges are from critic2, with the smooth valence density summed in the whole density's basins, so they can differ from all-electron ones. The warm-ups start from neutral atoms' density, which in a charged cell draws a harmless warning from VASP's mixer (BRMIX).", "definitions": "A positive shift is to a higher binding energy. It's that between two peaks of one sample, with one Fermi level, in the limit of few defects. A defect that moves the Fermi level also moves all the peaks together, which isn't counted. A charged defect's own potential is counted, with no screening by free carriers or by a nearby defect of the other sign. The initial-state part is from the Kohn–Sham core level in the ground state, and the screening part is the rest, which is negative where the electrons screen the hole better than at the reference. The final state is the one that an SCF with a closed shell reached, and there are no satellites, widths or intensities. Few atoms lie beside a dilute defect, so a shift doesn't show that its peak could be seen. A small v is a vacancy.", "lab_check": "This method missed its lab check, whose mark was a mean miss of 25%. On 36 shifts of a host's atom with one or two known bonds changed, r²SCAN's mean miss was 0.63 eV, or 56% of the measured shifts' mean size (59% in HSE06 and 52% in PBEsol). Of the 34 that were measured at 0.3 eV or more, it gave 33 the right sign and 1 almost no shift, but it gave the smaller shift of Si–H in silicon the wrong sign. All are lines of O, C, Si, Ge or As, so no metal's line was checked, and none was measured at a lone defect in a bulk crystal. They are of the same bond at a surface, at an interface or in a film, where its strain, screening and charge differ. Our shift was too large in 13 of the 14 where our defect was charged (mostly O–H), and too small in 15 of the 22 where it was neutral. On 6 shifts between two forms of a guest, mostly in heavily doped or implanted samples, r²SCAN's mean miss was 2.55 eV (89%), with every sign right. Most of that miss is from two shifts in SiO₂ between forms of opposite charge, which it made about 2.5 times too large.", "known_error": "In our tests in r²SCAN, a cell about twice as large moved 35 shifts at 16 charged defects by a mean 0.02 eV (1.5% of their mean size) and at most 0.08, and 12 shifts at 6 neutral ones by a mean 0.04 eV (6%) and at most 0.15, at a deep defect in silicon. A cutoff of 600 eV with harder PAW files for the light elements moved 20 shifts by a mean 0.01 eV (0.7%). Like atoms' core levels in the perfect cells differ by up to 0.04 eV, and mostly by under 0.01, so a shift of under 0.1 eV means little. Searching 61 defects again, with three times the random moves, found a lower state at 7 of their 183 stable charges (4%).", "notes": ["H has no core level."], "lines": [{"line": "In 3d", "atom": "In2", "which": "the defect's own In", "neighbours_in_r²SCAN": "1 H at 1.81 Å and 4 Se at 2.63 to 2.84 Å", "Bader_charge_in_r²SCAN_e": 1.17, "against": "the line of In_Zn(+1) in the same crystal", "shift_eV": {"r²SCAN": -1.05, "HSE06": -1.06, "PBEsol": -0.99}, "agreement_between_methods": "The three methods agree on the sign. They span 0.07 eV, or 7% of their mean size.", "parts_in_r²SCAN_eV": {"initial_state": -1.04, "screening": -0.01}, "alignment_and_images_included_in_r²SCAN_eV": -0.24, "reference_sites_in_r²SCAN": [{"neighbours": "4 Se at 2.59 Å", "Bader_charge_e": 1.12}]}, {"line": "Se 3d", "atom": "Se9", "which": "the Se whose bonds the defect changes most, or one of several such, which is on or near a site of its own, 2.8 Å from the nearest part of the defect", "neighbours_in_r²SCAN": "3 Zn at 2.46 Å and 1 In at 2.84 Å", "Bader_charge_in_r²SCAN_e": -0.81, "against": "the line of Se in the perfect crystal", "shift_eV": {"r²SCAN": -0.06, "HSE06": -0.06, "PBEsol": -0.07}, "agreement_between_methods": "The three methods agree that it's within 0.1 eV of zero. They span 0.01 eV.", "parts_in_r²SCAN_eV": {"initial_state": 0.05, "screening": -0.11}, "alignment_and_images_included_in_r²SCAN_eV": 0.04, "reference_sites_in_r²SCAN": [{"neighbours": "4 Zn at 2.45 Å", "Bader_charge_e": -0.8}]}], "structure_in_r²SCAN": {"shape": "One H lies between the sites, with 1 In at 1.81 Å and 3 Zn at 2.45 Å. One In lies 0.54 Å from a 4-fold site of Zn, with 1 H at 1.81 Å and 4 Se at 2.63 to 2.84 Å. Those two atoms are 1.81 Å apart.", "largest_force_eV_per_Å": 0.02, "triplet_above_the_closed_shell_at_this_structure_and_k_point_eV": 2.41, "nearest_and_most_shifted_atoms": {"columns": "atom, x, y and z (Å from the defect's middle), Bader charge (e), and initial-state shift (eV; In 3d, Se 3d and Zn 2p) from its own site in the perfect crystal, or for one of the defect's own atoms from its reference", "rows": ["H1 0.523 0.523 -0.523 -0.46 –", "In2 -0.523 -0.522 0.523 +1.17 -1.04", "Zn3 1.972 -0.812 -1.972 +0.83 -0.11", "Zn4 -0.813 1.973 -1.972 +0.83 -0.11", "Zn5 1.973 1.974 0.815 +0.83 -0.11", "Se6 0.691 0.692 2.509 -0.81 -0.01", "Se7 0.691 -2.509 -0.692 -0.81 -0.01", "Se8 -2.509 0.691 -0.692 -0.81 -0.01", "Se9 -2.161 -2.160 2.159 -0.81 +0.05", "Se10 3.445 0.570 -0.571 -0.79 -0.04", "Se11 0.570 3.446 -0.571 -0.79 -0.04", "Se12 0.570 0.570 -3.446 -0.79 -0.04", "Zn13 2.065 -0.883 3.773 +0.80 +0.05", "Zn14 2.064 -3.774 0.880 +0.80 +0.04", "Zn15 -0.884 2.065 3.773 +0.80 +0.05", "Zn16 -3.774 2.065 0.880 +0.80 +0.04", "Se17 3.417 -2.261 2.260 -0.80 +0.05", "Se18 -2.263 -2.262 -3.419 -0.80 +0.06", "Se19 3.415 3.416 2.243 -0.80 -0.06", "Se20 3.414 -2.245 -3.416 -0.80 -0.06", "Se21 -2.245 3.415 -3.416 -0.80 -0.06"]}, "references": {"In_Zn(+1)": "One In lies on a 4-fold site of Zn, with 4 Se at 2.59 Å."}, "primitive_cell_Å": ["2.8333 -2.8333 0.0000", "-2.8333 0.0000 -2.8333", "2.8333 2.8333 0.0000"], "supercell_matrix": [[-3, 0, 3], [-3, 0, -3], [-3, -6, -3]], "nearest_image_Å": 17}, "run_times": ["r²SCAN relaxation in VASP, with core levels and a triplet's single point, 2 runs (216 to 217 atoms): 1,630 to 3,192 s each on 16 vCPUs (AMD EPYC, Intel Xeon).", "r²SCAN relaxation of the perfect cell in VASP, with core levels (216 atoms): 1,270 s on 16 vCPUs (AMD EPYC).", "r²SCAN single point in VASP, and its Bader charges in critic2, 3 runs (216 to 217 atoms): 962 to 1,508 s each on 16 vCPUs (AMD EPYC, Intel Xeon).", "r²SCAN single points without a core hole and with each, in VASP, from a semilocal warm-up, 3 runs (216 to 217 atoms): 1,395 to 3,640 s each on 16 vCPUs (AMD EPYC, Intel Xeon).", "HSE06 single point without a core hole, in VASP, from a semilocal warm-up, 3 runs (216 to 217 atoms): 5,813 to 6,487 s each on 16 vCPUs (AMD EPYC, Intel Xeon).", "HSE06 single point with a core hole, in VASP, from a semilocal warm-up, 4 runs (216 to 217 atoms): 4,388 to 7,197 s each on 16 vCPUs (AMD EPYC, Intel Xeon).", "PBEsol single points without a core hole and with each, in VASP, from a semilocal warm-up, 3 runs (216 to 217 atoms): 805 to 1,970 s each on 16 vCPUs (AMD EPYC, Intel Xeon).", "PBEsol single point without a core hole, in VASP, from a semilocal warm-up (216 atoms): 450 s on 16 vCPUs (AMD EPYC)."]}